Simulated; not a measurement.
{"formula": "MnFeIrGe", "space_group": "Pmn2_1", "property": "band gap", "method": {"name": "HSE06, without phonons or spin–orbit coupling", "program": "dft", "known_error": "In our tests HSE06 closed several narrow gaps, of up to 0.3 eV, and an optical one of 0.75 eV. A zero can also be false where the real crystal has a lower symmetry."}, "notes": ["The remaining notes are on the crystal's structure and ground state.", "r²SCAN puts the magnetic metals Cr, Fe and Co too low in energy beside many of their compounds, so one that has been made can seem unstable, most of all where that element is among its competing phases.", "r²SCAN can give a metal moments that are too large, or that the real one lacks, and can choose the wrong order."], "structure": {"cell": {"a": 4.093, "b": 4.14, "c": 6.26}, "sites": [["Mn", "2a", 0, 0.2349, 0], ["Fe", "2a", 0, 0.7364, 0.2471], ["Ir", "2a", 0, 0.7392, 0.7504], ["Ge", "2a", 0, 0.2498, 0.5005]], "relaxed_in": "r²SCAN", "starting_structure": "a calculated one from the Open Quantum Materials Database"}, "values": {"band_gap_eV": 0.0}, "ground_state": {"method": "r²SCAN", "program": "dft", "energy_above_hull_meV_per_atom": 128, "band_gap_eV": 0.0, "band_gap_with_spin_orbit_eV": 0.0, "magnetic_order": "antiferromagnetic"}, "notes_on_the_results": {"notes": ["The remaining notes are on the crystal's structure and ground state.", "The crystal's relaxation began in space group F-43m with 4 atoms in the primitive cell, and didn't keep that symmetry."]}, "run_times": {"this_property": ["HSE06 single point with band energies (16 atoms, 108 k-points, bands at 10 k-points, spin-polarised): 2.2 min on 16 vCPUs (AMD EPYC).", "HSE06 single point (16 atoms, 108 k-points, spin-polarised): 76 s on 16 vCPUs (AMD EPYC).", "Together these used 55 vCPU-minutes."]}}